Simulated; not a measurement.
{"material": "amorphous SiO₂/largely crystalline HfO₂ with an oxide layer of 50% Sn and 50% Te", "family": "dipole layers between amorphous silica and largely crystalline hafnia", "design": {"dopant": "Sn", "codopant": "Te", "share": 50}, "added_cations_1e14_per_cm2": {"Sn": 3.63, "Te": 3.63}, "method": "Learned potentials made this structure. NEP89 quenched the two films, and PET-MAD relaxed them, and then, with every mass set to 25 u, melted the middle of the stack at 5000 K, held it at 3200 K for 4.5 ps, cooled it to 1400 K in 9 ps and then to 100 K, and relaxed it. r²SCAN at 500 eV (PAW, Γ point, dipole correction) then relaxed it for up to 12 steps, towards 0.12 eV/Å. Atoms tagged 0 stayed where the potentials put them, and those tagged 2 moved as one body. The undoped stacks' and crystalline oxides' values were calculated beforehand in the DFT code, with the same PAW files. A threshold shift is the vacuum step of a blank, which is the same stack with a layer of HfO₂, less this stack's.", "check_against_measurements": "This method missed its check: for six elements, differences between mean shifts were 0.32 V off, where 0.25 was allowed and predicting no change gives 0.44. That supports a large change's direction, and not its size. The other quantities are unchecked. No measured shift was compared for Sn. No measured shift was compared for Te.", "limits": "There is no silicon channel, gate metal or fixed charge, and the layer was put at the interface by hand. The potentials have no explicit long-range electrostatics. PET-MAD's energies favour large dipoles more than r²SCAN's do, so it probably exaggerates differences between layers. The slab's free faces can set its gap. The melt's height is fixed by an assumed volume for each oxide, which the added thickness mostly repeats.", "note": "This is one small glass. Its step scatters from glass to glass by 0.6 to 1.2 V, depending on the layer, so only the mean of many is a prediction. A state's shares are as the DFT code divides it among the atoms, and another division would give other shares.", "zero_of_the_shifts": "The blank only adds HfO₂ to HfO₂, which should shift nothing, yet its vacuum step lies 0.26 ± 0.05 V from that of the stack with no layer, for an unknown cause. So the zero of these shifts is unsure by about that much, and those from the blank were mostly more negative than the measured ones.", "threshold_shift_of_all_cells_V": {"mean": -0.39, "standard_error": 0.078, "cells": 126, "mean_from_the_stack_with_no_layer": -0.134}, "r2SCAN": {"vacuum_step_hafnia_less_silica_eV": -1.405, "slab_gap_eV": 2.895, "highest_filled_state_shares": {"Si": 0.01, "O": 0.95, "Hf": 0.04, "Sn": 0.0, "Te": 0.0}, "lowest_empty_state_shares": {"Si": 0.01, "O": 0.44, "Hf": 0.06, "Sn": 0.02, "Te": 0.47}, "threshold_shift_V": -0.428, "largest_force_left_eV_per_angstrom": 0.109, "dopants": {"Sn": {"effective_coordination_number": 4.69, "oxygen_bond_angstrom": 2.02, "share_of_its_oxygens_on_Si": 0.56, "share_of_its_oxygens_on_Hf": 0.33}, "Te": {"effective_coordination_number": 3.0, "oxygen_bond_angstrom": 1.897, "share_of_its_oxygens_on_Si": 0.33, "share_of_its_oxygens_on_Hf": 0.5}}, "Si_O_Si_bridges": 40, "oxygens_on_one_Si": 16, "O_O_bonds": 0}, "structure_from_the_learned_potentials": {"cell_angstrom": [10.5, 10.5, 30.0], "elements": "Si O O O O Si O Si O O O O O O O O Si O O O O Si Si O Si Si Si Si O O O O O O O O O Si O O O Si Si O O O Si O Si Si Si Si O O Si O O O O O O O Si Si O O Si Si O Si O O Hf O O O Hf O O Hf O Hf Hf Hf O O O Hf Hf Hf O O O O O O O O O O O Hf O Hf Hf O O O Hf Hf O Hf O Hf O O O O O Hf Hf O O O O O Hf O O O O Hf Hf O Hf O O O O O O O Hf Hf O Sn O O O Te O Te Te O Te O Sn O O O O Sn O O O Sn O O", "tags": "111110011001101000000000011101110111111111001001100110110110101100000001212111111121211212121212122122221121111111212222212221112212211122221222111111111111111111111111", "positions_angstrom": [[2.693, 0.023, 11.369], [6.346, 4.756, 11.976], [6.848, 7.546, 11.968], [2.588, 9.168, 12.284], [4.066, 0.062, 10.526], [8.188, 0.898, 6.961], [1.486, 5.811, 5.312], [5.43, 3.72, 15.183], [0.599, 5.676, 12.28], [5.612, 6.841, 7.309], [10.018, 4.666, 8.572], [7.962, 3.397, 10.042], [9.138, 4.471, 13.537], [2.063, 1.444, 7.932], [8.701, 8.94, 10.591], [3.98, 1.221, 5.984], [5.26, 0.381, 6.554], [0.76, 6.857, 7.628], [5.217, 0.581, 8.155], [10.128, 4.132, 6.065], [8.543, 2.496, 7.288], [6.962, 6.324, 8.108], [1.515, 7.2, 6.222], [6.756, 0.891, 6.149], [4.861, 9.972, 9.263], [3.114, 7.832, 13.05], [9.311, 2.486, 10.363], [8.714, 0.758, 12.69], [9.312, 0.175, 5.987], [4.539, 2.651, 14.303], [8.702, 5.581, 11.172], [2.677, 4.016, 11.766], [3.102, 7.544, 6.435], [4.973, 5.203, 14.649], [2.95, 6.618, 12.004], [2.562, 1.198, 12.459], [6.267, 9.444, 9.861], [9.279, 6.802, 17.268], [1.528, 0.024, 10.226], [10.3, 1.764, 9.275], [6.561, 5.556, 9.472], [8.513, 3.321, 14.493], [1.259, 4.335, 6.026], [4.125, 8.691, 8.57], [1.643, 5.65, 9.888], [7.865, 5.227, 7.242], [2.407, 1.551, 6.302], [9.092, 8.088, 13.277], [9.777, 4.805, 12.093], [0.943, 5.465, 8.449], [9.067, 4.085, 7.321], [7.74, 9.15, 9.274], [8.373, 1.879, 13.774], [0.387, 9.993, 7.852], [8.061, 8.562, 12.04], [1.132, 2.779, 17.265], [1.448, 0.438, 5.606], [8.674, 1.256, 11.184], [7.042, 3.74, 14.892], [7.754, 7.709, 8.54], [10.206, 3.396, 11.378], [8.077, 10.421, 8.306], [7.334, 4.811, 10.683], [1.987, 5.44, 11.466], [0.643, 8.482, 5.669], [5.111, 9.277, 6.23], [0.287, 9.986, 6.228], [4.492, 8.036, 7.113], [2.027, 2.975, 5.568], [0.948, 0.635, 8.853], [1.867, 4.512, 7.529], [5.325, 3.257, 16.745], [8.451, 9.691, 23.149], [10.243, 0.23, 13.003], [4.57, 9.684, 24.635], [6.023, 9.914, 20.835], [2.203, 9.789, 19.183], [1.395, 2.015, 14.621], [0.875, 0.873, 18.768], [4.776, 4.537, 20.49], [6.646, 7.985, 19.357], [4.767, 1.084, 20.523], [0.616, 0.93, 24.246], [5.006, 8.045, 20.61], [7.336, 0.942, 22.866], [3.491, 6.376, 20.728], [2.226, 9.28, 16.927], [5.868, 0.937, 24.26], [2.059, 5.967, 19.267], [3.208, 6.175, 23.155], [6.845, 9.42, 17.17], [1.762, 9.677, 24.674], [0.75, 6.104, 20.862], [4.571, 6.179, 24.637], [8.748, 6.179, 21.017], [1.763, 6.174, 24.674], [4.31, 8.958, 18.582], [7.016, 6.191, 24.688], [1.766, 2.676, 24.673], [2.073, 4.545, 14.569], [4.621, 4.434, 22.672], [0.619, 7.928, 24.25], [4.617, 0.932, 22.674], [0.618, 4.427, 24.249], [2.057, 2.701, 19.207], [2.554, 6.339, 17.184], [4.574, 2.686, 24.629], [5.891, 2.773, 20.087], [9.864, 1.584, 17.249], [10.339, 7.86, 20.586], [3.485, 2.682, 21.038], [10.061, 0.902, 20.572], [0.766, 2.57, 20.724], [9.885, 4.286, 20.568], [9.864, 0.942, 22.662], [10.149, 0.284, 15.789], [9.868, 7.936, 22.667], [4.621, 7.927, 22.677], [9.821, 9.691, 24.62], [5.867, 4.437, 24.262], [8.454, 6.19, 23.155], [9.353, 7.517, 18.789], [7.339, 7.939, 22.869], [7.016, 2.688, 24.682], [7.013, 9.688, 24.679], [0.774, 9.73, 20.721], [7.454, 6.13, 19.401], [8.729, 9.579, 20.967], [2.09, 0.927, 22.858], [9.822, 6.185, 24.628], [8.79, 2.558, 21.092], [8.452, 2.691, 23.151], [3.207, 9.678, 23.156], [3.456, 9.645, 20.921], [7.454, 9.788, 19.385], [5.96, 6.206, 20.946], [9.865, 4.439, 22.666], [2.094, 7.926, 22.865], [7.338, 4.444, 22.871], [2.09, 4.427, 22.86], [8.96, 0.56, 18.866], [9.824, 2.687, 24.622], [5.869, 7.934, 24.264], [3.206, 2.679, 23.151], [5.89, 4.971, 18.809], [6.748, 3.246, 18.22], [2.22, 7.74, 14.483], [1.496, 7.909, 19.204], [7.642, 10.036, 12.728], [8.087, 8.535, 14.918], [7.975, 2.154, 17.199], [3.172, 7.796, 16.197], [1.006, 0.193, 14.427], [0.791, 4.418, 19.083], [5.156, 10.213, 17.337], [9.436, 7.979, 16.122], [2.799, 2.989, 13.446], [4.643, 7.81, 13.522], [7.116, 6.956, 14.813], [5.996, 0.748, 18.708], [8.415, 4.258, 19.166], [0.83, 4.293, 16.005], [3.323, 4.322, 19.075], [3.42, 1.057, 18.974], [10.491, 5.803, 16.922], [5.954, 6.286, 13.267], [9.638, 3.222, 15.679], [7.826, 6.174, 17.364]]}, "structure_after_r2SCAN": {"cell_angstrom": [10.5, 10.5, 30.0], "elements": "Si O O O O Si O Si O O O O O O O O Si O O O O Si Si O Si Si Si Si O O O O O O O O O Si O O O Si Si O O O Si O Si Si Si Si O O Si O O O O O O O Si Si O O Si Si O Si O O Hf O O O Hf O O Hf O Hf Hf Hf O O O Hf Hf Hf O O O O O O O O O O O Hf O Hf Hf O O O Hf Hf O Hf O Hf O O O O O Hf Hf O O O O O Hf O O O O Hf Hf O Hf O O O O O O O Hf Hf O Sn O O O Te O Te Te O Te O Sn O O O O Sn O O O Sn O O", "tags": "111110011001101000000000011101110111111111001001100110110110101100000001212111111121211212121212122122221121111111212222212221112212211122221222111111111111111111111111", "positions_angstrom": [[2.682, -0.11, 11.323], [6.338, 4.681, 11.945], [6.79, 7.491, 11.912], [2.584, 8.976, 12.144], [4.059, 0.053, 10.517], [8.188, 0.898, 6.961], [1.486, 5.811, 5.312], [5.432, 3.514, 15.015], [0.632, 5.606, 12.259], [5.612, 6.841, 7.309], [10.018, 4.666, 8.572], [7.971, 3.382, 10.001], [9.219, 4.384, 13.599], [2.063, 1.444, 7.932], [8.698, 8.898, 10.563], [3.98, 1.221, 5.984], [5.26, 0.381, 6.554], [0.76, 6.857, 7.628], [5.217, 0.581, 8.155], [10.128, 4.132, 6.065], [8.543, 2.496, 7.288], [6.962, 6.324, 8.108], [1.515, 7.2, 6.222], [6.756, 0.891, 6.149], [4.861, 9.972, 9.263], [3.115, 7.662, 12.94], [9.291, 2.452, 10.357], [8.747, 0.653, 12.627], [9.312, 0.175, 5.987], [4.51, 2.529, 14.072], [8.704, 5.521, 11.228], [2.591, 3.846, 11.677], [3.102, 7.544, 6.435], [4.99, 5.046, 14.592], [3.068, 6.411, 11.929], [2.529, 0.994, 12.486], [6.267, 9.446, 9.858], [9.357, 6.669, 17.148], [1.516, -0.032, 10.198], [10.299, 1.747, 9.276], [6.588, 5.556, 9.476], [8.574, 3.199, 14.506], [1.259, 4.335, 6.026], [4.125, 8.691, 8.57], [1.655, 5.629, 9.868], [7.865, 5.227, 7.242], [2.407, 1.551, 6.302], [9.061, 7.926, 13.17], [9.792, 4.743, 12.134], [0.943, 5.465, 8.449], [9.067, 4.085, 7.321], [7.735, 9.149, 9.262], [8.575, 1.76, 13.763], [0.387, 9.993, 7.852], [8.032, 8.48, 11.985], [1.266, 2.312, 16.976], [1.448, 0.438, 5.606], [8.619, 1.224, 11.15], [7.048, 3.558, 14.738], [7.754, 7.709, 8.54], [10.183, 3.336, 11.392], [8.077, 10.421, 8.306], [7.345, 4.777, 10.674], [1.993, 5.319, 11.418], [0.643, 8.482, 5.669], [5.111, 9.277, 6.23], [0.287, 9.986, 6.228], [4.492, 8.036, 7.113], [2.027, 2.975, 5.568], [0.948, 0.635, 8.853], [1.867, 4.512, 7.529], [5.324, 2.874, 16.51], [8.517, 9.195, 22.883], [10.264, 0.016, 12.805], [4.636, 9.188, 24.369], [6.131, 9.378, 20.575], [2.241, 9.321, 18.918], [1.15, 1.953, 14.339], [0.909, 0.414, 18.516], [4.801, 4.018, 20.234], [6.665, 7.451, 19.108], [4.844, 0.535, 20.273], [0.682, 0.434, 23.98], [5.068, 7.548, 20.356], [7.402, 0.446, 22.6], [3.517, 5.865, 20.499], [2.245, 8.772, 16.782], [5.934, 0.441, 23.993], [2.081, 5.496, 19.035], [3.274, 5.679, 22.889], [6.918, 8.871, 16.949], [1.827, 9.181, 24.407], [0.741, 5.601, 20.56], [4.636, 5.683, 24.371], [8.786, 5.698, 20.691], [1.829, 5.678, 24.408], [4.358, 8.426, 18.339], [7.082, 5.695, 24.421], [1.831, 2.18, 24.407], [2.034, 4.388, 14.59], [4.686, 3.938, 22.406], [0.684, 7.432, 23.984], [4.682, 0.436, 22.408], [0.683, 3.931, 23.983], [2.135, 2.195, 18.934], [2.659, 5.817, 16.966], [4.639, 2.19, 24.362], [5.932, 2.25, 19.803], [9.862, 1.264, 17.047], [10.41, 7.453, 20.355], [3.562, 2.164, 20.771], [10.121, 0.462, 20.318], [0.833, 2.133, 20.448], [9.93, 3.814, 20.273], [9.929, 0.446, 22.396], [10.186, 0.034, 15.573], [9.934, 7.44, 22.4], [4.686, 7.431, 22.411], [9.886, 9.195, 24.354], [5.933, 3.941, 23.995], [8.52, 5.694, 22.889], [9.332, 7.575, 18.57], [7.404, 7.443, 22.603], [7.082, 2.192, 24.415], [7.079, 9.192, 24.412], [0.858, 9.295, 20.489], [7.435, 5.591, 19.151], [8.83, 9.113, 20.741], [2.156, 0.431, 22.592], [9.888, 5.689, 24.362], [8.857, 2.094, 20.831], [8.518, 2.195, 22.884], [3.272, 9.182, 22.89], [3.539, 9.177, 20.655], [7.614, 9.21, 19.124], [5.986, 5.678, 20.704], [9.931, 3.943, 22.4], [2.16, 7.43, 22.599], [7.404, 3.948, 22.605], [2.156, 3.931, 22.594], [8.954, 0.201, 18.645], [9.89, 2.191, 24.356], [5.935, 7.438, 23.998], [3.272, 2.183, 22.885], [5.914, 4.447, 18.547], [6.762, 2.706, 17.943], [2.177, 7.472, 14.32], [1.563, 7.437, 19.027], [7.65, 9.956, 12.699], [8.138, 8.396, 14.834], [7.91, 1.616, 16.816], [3.178, 7.332, 15.985], [1.041, 0.103, 14.192], [0.816, 3.917, 18.731], [5.229, 9.659, 17.117], [9.521, 7.704, 15.895], [2.71, 2.895, 13.39], [4.617, 7.707, 13.5], [7.083, 6.875, 14.762], [6.066, 0.181, 18.459], [8.454, 3.722, 18.846], [0.892, 4.101, 16.128], [3.344, 3.84, 18.837], [3.494, 0.546, 18.699], [10.653, 5.719, 17.029], [5.95, 6.198, 13.231], [9.605, 3.149, 15.798], [7.987, 5.884, 17.212]]}, "run_times": ["melt and quench of 2 cells with the learned potential PET-MAD, 64 runs (168 atoms): 2,907 to 5,144 s each on 4 vCPUs (AMD EPYC).", "r²SCAN relaxation, 128 runs (168 atoms): 144 to 926 s each on 16 vCPUs (AMD EPYC, Intel Xeon).", "HSE06 single point, 4 runs (168 atoms): 432 to 620 s each on 16 vCPUs (AMD EPYC)."]}